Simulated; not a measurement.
{"formula": "CaSn2O5", "space_group": "P-1", "property": "refractive index and optical absorption", "method": {"name": "r²SCAN by independent particles, moved to HSE06's gap, without excitons, local fields, phonons or spin–orbit coupling", "program": "dft", "known_error": "In our tests on 54 crystals with direct gaps over 1.2 eV, it missed the refractive index measured below the gap by 3% on average, while Abbe numbers were about a quarter too high, and absorption near the edge was often only half the measured."}, "notes": ["The onsets share the error of HSE06's gap. In our tests on 31 oxides and halides of Zn, Cd, Ga, In, Ge, Sn or Sb, HSE06's gap was nearly always narrower than the measured one, by 0.55 eV on average.", "The remaining notes are on the crystal's structure and ground state.", "The gap of an oxide of Zn, Cd, In or tetravalent Sn in r²SCAN is often half the real one."], "caution": "The crystal's structure or ground state is in some doubt; see the notes after the results.", "structure": {"cell": {"a": 5.417, "b": 6.108, "c": 7.461, "alpha": 108.29, "beta": 92.13, "gamma": 114.24}, "sites": [["Ca", "2i", 0.3464, 0.7024, 0.2499], ["Sn", "1a", 0, 0, 0], ["Sn", "1b", 0, 0, 0.5], ["Sn", "2i", 0.3706, 0.7363, 0.7628], ["O", "2i", 0.0256, 0.669, 0.871], ["O", "2i", 0.2032, 0.0309, 0.2626], ["O", "2i", 0.263, 0.8581, 0.5656], ["O", "2i", 0.3036, 0.371, 0.6477], ["O", "2i", 0.407, 0.1786, 0.9767]], "relaxed_in": "r²SCAN", "starting_structure": "a guess, made by putting other elements into another crystal's structure, and relaxing or resizing it with learned potentials"}, "values": {"refractive_index_at_long_wavelengths": 1.9, "electronic_permittivity": 3.62, "refractive_index_at_589_nm": 1.94, "refractive_index_at_589_nm_by_polarisation": {"at 24° from c": 1.92, "at 15° from b": 1.95, "at 16° from a": 1.96}, "birefringence_at_long_wavelengths": 0.038, "birefringence_at_589_nm": 0.037, "abbe_number": 29, "onset_of_direct_absorption_at_1_per_μm_eV": 3.78, "onset_above_band_gap_eV": 0.27, "onset_of_direct_absorption_at_10_per_μm_eV": 4.61, "direct_absorption_at_589_nm_per_μm": 0, "efficiency_of_an_ideal_solar_cell_0.5_μm_thick_by_direct_absorption_percent": 0.4}, "ground_state": {"method": "r²SCAN", "program": "dft", "energy_above_hull_meV_per_atom": 68, "magnetic_order": "none"}, "notes_on_the_results": {"notes": ["Every transition is moved up by 1.00 eV, which makes the least direct gap 3.66 eV, as in HSE06. The band gap in HSE06 is 3.50 eV, and without phonons nothing is absorbed between the two.", "The transition across r²SCAN's least direct gap, at Γ, is allowed: its Kane energy 2|p|²/m is 1.03 eV, as a mean over polarisations. That is summed over the 2 transitions within about 0.03 eV of the lowest. Another strong transition lies only 0.12 eV higher, and isn't counted.", "Some polarisation reaches 1 per μm at 3.70 eV, and at 3.98 eV all of them do, a spread of 0.28 eV. The first polarisation lies at 37° from c and the last at 19° from b, 80° apart.", "Up to 11 eV, the mean ε₂, smoothed, has a peak of 4.9 at 9.7 eV.", "The remaining notes are on the crystal's structure and ground state.", "Learned potentials relaxed some other structures of this formula and put them higher, and DFT didn't calculate them, so one may still be lower."]}, "run_times": {"this_property": ["HSE06 single point with band energies (16 atoms, 60 k-points, bands at 4 k-points): 30 s on 16 vCPUs (AMD EPYC).", "r²SCAN single point with independent-particle optics, 2 runs (16 atoms, 90 k-points): 21 s (1 k-point for the optics, 35 empty bands) and 7.5 min (57 empty bands) on 4 vCPUs (AMD EPYC).", "Together these used 39 vCPU-minutes."]}}